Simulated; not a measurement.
{"formula": "AuGa2", "space_group": "Fm-3m", "property": "surface energy and work function", "of": {"face": "(1 1 0)", "termination": "half a plane of AuGa2, with AuGa2 at 2.16 Å beneath it as cut"}, "method": {"name": "r²SCAN on a slab", "program": "dft", "known_error": "In our r²SCAN tests, work functions were 0.2 eV too low on average and up to 0.7 (37 faces of 16 crystals), and five elements' mean surface energies within 21% of measurement; compounds' are untested."}, "notes": ["The surface stress is rough: in our test on one face of a metal, it went from 0.8 to 1.9 N/m with the mesh and the thickness.", "The cut leaves half of one plane on each side, and a face that ends in a whole plane can have very different values.", "The cut breaks 19.0 Ga–Ga (3.05 Å) and 15.2 Au–Ga (2.64 Å) bonds per nm², for the two new faces together.", "The slab is bare and stoichiometric. A learned potential (PET-OMat) chose its cut and starting positions, from which r²SCAN relaxed it. A reconstruction may have been missed, and no other thickness was tried.", "The values leave out spin–orbit coupling."], "structure": {"cell": {"a": 6.099}, "sites": [["Au", "4a", 0, 0, 0], ["Ga", "8c", 0.25, 0.25, 0.25]], "relaxed_in": "r²SCAN", "starting_structure": "a measured one from the Crystallography Open Database", "slab": {"atoms": 42, "thickness_A": 15.1, "surface_cell": {"a": 4.31, "b": 12.2, "gamma": 90.0}}}, "values": {"surface_energy_J_per_m2": 0.82, "work_function_eV": 4.41, "tensile_surface_stress_averaged_over_directions_N_per_m": 0.7, "outer_atoms_move_out_from_slab_middle_A": {"Au": -0.33, "Ga": -0.28}}, "ground_state": {"method": "r²SCAN", "program": "dft", "energy_above_hull_meV_per_atom": 0, "magnetic_order": "none"}, "notes_on_the_results": {"notes": ["Another cut of this face gives 0.85 J/m²."]}, "run_times": {"this_property": ["The learned potential PET-OMat, first guess at the structure, which DFT may not use (3 atoms): 8 s on 4 vCPUs (AMD EPYC).", "The learned potential PET-OMat, screening and relaxations of candidate slabs, 3 runs (at most 112 atoms): from 35 s (1 face) to 83 s (7 faces) on 16 vCPUs, summing to 2.8 min.", "r²SCAN relaxation in a fixed cell, 4 runs (cell with vacuum): from 9 s (12 atoms, 81 k-points, 4 steps) to 48 s (42 atoms, 27 k-points, 4 steps) on 16 vCPUs (AMD EPYC), summing to 2.0 min.", "r²SCAN single point, 4 runs: from 19 s (12 atoms, 169 k-points, cell with vacuum) to 48 s (3 atoms, 3,627 k-points) on 4 vCPUs (AMD EPYC), summing to 2.3 min.", "r²SCAN single point, 4 runs: from 22 s (21 atoms, 117 k-points, cell with vacuum) to 72 s (42 atoms, 65 k-points, cell with vacuum) on 16 vCPUs (AMD EPYC), summing to 3.3 min.", "Together these used 2.3 vCPU-hours.", "These runs were for 4 cuts of its faces together."]}}